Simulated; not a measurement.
{"formula": "NaBaP", "space_group": "P-62m", "property": "Bader charges", "method": {"name": "r²SCAN+rVV10, with Bader's analysis of the density", "program": "our DFT code", "known_error": "In our tests on over 100 crystals, our DFT code's and VASP's mean charges of an element differed by 0.01 e in the median, and by about 0.3 e at most, in perchlorates, where our DFT code's match a calculation with all the electrons."}, "notes": ["Sites are numbered by element in the order of the structure's list, and are given only where an element's atoms differ by 0.05 e or more.", "A Bader charge is not an oxidation state: in a salt it's usually smaller, and in an alloy it also counts how the atoms share the space.", "Our own script averages the atoms' charges, and gives any maximum of the density on a bond between two like atoms of a non-metal or metalloid to those atoms.", "The remaining notes are on the crystal's structure and ground state.", "The gap in r²SCAN+rVV10 is typically 20 to 30% too narrow, by our tests."], "values": {"mean_charges_e": {"Na": 0.78, "Ba": 1.24, "P": -2.02}, "charges_of_unlike_sites_e": {"P1": -2.07, "P2": -1.99}, "mean_basin_volumes_Å3": {"Na": 10.4, "Ba": 29.8, "P": 43.9}}, "structure": {"cell": {"a": 7.902, "c": 4.67}, "sites": [["Na", "3f", 0.2417, 0, 0], ["Ba", "3g", 0.5859, 0, 0.5], ["P", "1b", 0, 0, 0.5], ["P", "2c", "1/3", "2/3", 0]], "relaxed_in": "r²SCAN+rVV10", "starting_structure": "a measured one from the Crystallography Open Database"}, "ground_state": {"method": "r²SCAN+rVV10", "program": "our DFT code", "energy_above_hull_meV_per_atom": 0, "magnetic_order": "none"}, "run_times": {"this_property": ["Our DFT code, r²SCAN+rVV10 single point with Bader charges (9 atoms, 200 k-points): 22 s on 4 vCPUs (AMD EPYC)."]}}